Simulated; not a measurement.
{"formula": "C13H11N3O5", "space_group": "P2_1", "property": "orbital make-up of the electronic states", "method": {"name": "r²SCAN+rVV10, with Löwdin's projections of the states", "program": "our DFT code", "known_error": "In our tests on 61 crystals, our DFT code and VASP agreed within 0.05 eV on a centre and 1 point on a share nine times in ten, but another choice of orbitals often changes a share by 10 to 60% of itself, and typically moves a centre by 0.1 eV, or by 0.3 for an early metal's d and 0.7 for a metal's p."}, "notes": ["Our DFT code projects the states on free atoms' orbitals, made orthogonal by Löwdin's method, and our own script averages over energy, so counts and shares are approximate.", "A shell's centre is the mean energy of the middle 80% of its filled states, over all its element's atoms, and its marks are the means around their 10% and 90% points. Its count includes its share of the bonds, so a formally empty shell has one too.", "What a shell has below the lowest energy that is counted, as in the 2s bands of N, O and F, is left out, so its count can be short.", "Energies are from the valence-band top, and states are counted down to −12 eV. A shell may have gaps between its marks, so its centre is a mean and needn't be a level. Weight in a distant band can pull a mark far out, and the centre too.", "The shares of the highest filled and the lowest empty state are means over any states that are degenerate with them. Those within 0.3 eV can differ, since a flatter band nearby can outweigh that state.", "The rest of the states lies in shells that aren't named, such as most elements' outer s, or in no orbital, as between the atoms.", "The remaining notes are on the crystal's structure and ground state.", "In a crystal of molecules, the gap in r²SCAN+rVV10 was typically 35 to 45% narrower than by G₀W₀ in our tests."], "caution": "The crystal's structure or ground state is in some doubt; see the notes after the results.", "values": {"filled_shells": {"C 2p": {"electrons_per_atom": 2.6, "centre_eV": -4.93, "lower_mark_eV": -9.2, "upper_mark_eV": -1.1}, "H 1s": {"electrons_per_atom": 0.6, "centre_eV": -5.51, "lower_mark_eV": -9.3, "upper_mark_eV": -2.9}, "O 2p": {"electrons_per_atom": 4.4, "centre_eV": -4.13, "lower_mark_eV": -8.6, "upper_mark_eV": -1.3}, "N 2p": {"electrons_per_atom": 2.8, "centre_eV": -5.56, "lower_mark_eV": -9.7, "upper_mark_eV": -1.3}}, "shares_within_0.3_eV_of_the_valence_band_top_percent": {"C 2p": 71, "N 2p": 18, "O 2p": 10, "the rest": 1}, "shares_within_0.3_eV_of_the_conduction_band_bottom_percent": {"O 2p": 49, "N 2p": 29, "C 2p": 19, "H 1s": 1, "the rest": 3}, "shares_of_the_highest_filled_state_percent": {"C 2p": 70, "N 2p": 19, "O 2p": 10, "the rest": 1}, "shares_of_the_lowest_empty_state_percent": {"O 2p": 49, "N 2p": 29, "C 2p": 18, "H 1s": 1, "the rest": 3}}, "structure": {"cell": {"a": 8.434, "b": 7.127, "c": 10.434, "beta": 106.79}, "sites": [["C", "2a", 0.0397, 0, 0.3634], ["C", "2a", 0.0898, 0.4356, 0.757], ["C", "2a", 0.1543, 0.9196, 0.0536], ["C", "2a", 0.1502, 0.2507, 0.7938], ["C", "2a", 0.2706, 0.2666, 0.9136], ["C", "2a", 0.2895, 0.0671, 0.1175], ["C", "2a", 0.3497, 0.7679, 0.2171], ["C", "2a", 0.3691, 0.3667, 0.5851], ["C", "2a", 0.3744, 0.1349, 0.0113], ["C", "2a", 0.4079, 0.9522, 0.2246], ["C", "2a", 0.4281, 0.1833, 0.5953], ["C", "2a", 0.4296, 0.6295, 0.3048], ["C", "2a", 0.451, 0.5037, 0.6765], ["H", "2a", -0.0166, 0.4446, 0.5461], ["H", "2a", 0.0416, 0.1528, 0.366], ["H", "2a", 0.1603, 0.9477, 0.3607], ["H", "2a", 0.1292, 0.6366, 0.0884], ["H", "2a", 0.1284, 0.2727, 0.1128], ["H", "2a", 0.2599, 0.4044, 0.5051], ["H", "2a", 0.3636, 0.0793, 0.5235], ["H", "2a", 0.382, 0.4874, 0.2975], ["H", "2a", 0.4052, 0.6468, 0.6686], ["H", "2a", 0.4058, 0.015, -0.0414], ["H", "2a", 0.489, 0.2058, 0.0658], ["O", "2a", -0.0473, 0.0836, 0.6451], ["O", "2a", 0.0254, 0.9494, 0.9634], ["O", "2a", 0.2265, 0.2162, 0.1758], ["O", "2a", 0.19, 0.9493, 0.7367], ["O", "2a", 0.2824, 0.4471, 0.9477], ["N", "2a", 0.095, 0.0831, 0.7211], ["N", "2a", 0.1703, 0.5551, 0.8475], ["N", "2a", 0.2004, 0.7543, 0.1143]], "relaxed_in": "r²SCAN+rVV10", "starting_structure": "a measured one from the Crystallography Open Database"}, "ground_state": {"method": "r²SCAN+rVV10", "program": "our DFT code", "energy_above_hull_meV_per_atom": 370, "magnetic_order": "none"}, "notes_on_the_results": {"notes": ["The remaining notes are on the crystal's structure and ground state.", "The crystal's relaxation moved far from the starting structure.", "Its volume ends 7% smaller and its cell's c ends 7% shorter than in the measured structure from which it began. The calculation leaves out thermal and zero-point expansion."]}, "run_times": {"this_property": ["Our DFT code, r²SCAN+rVV10 single point with density of states (64 atoms, 36 k-points, 336-point k-mesh for the density of states): 2.8 min on 16 vCPUs (AMD EPYC)."]}}